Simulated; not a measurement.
{"formula": "LaRh3GaB", "space_group": "Cmcm", "property": "orbital make-up of the electronic states", "method": {"name": "r²SCAN, with Löwdin's projections of the states", "program": "our DFT code", "known_error": "In our tests on 61 crystals, our DFT code and VASP agreed within 0.05 eV on a centre and 1 point on a share nine times in ten, but another choice of orbitals often changes a share by 10 to 60% of itself, and typically moves a centre by 0.1 eV, or by 0.3 for an early metal's d and 0.7 for a metal's p."}, "notes": ["Our DFT code projects the states on free atoms' orbitals, made orthogonal by Löwdin's method, and our own script averages over energy, so counts and shares are approximate.", "A shell's centre is the mean energy of the middle 80% of its filled states, over all its element's atoms, and its marks are the means around their 10% and 90% points. Its count includes its share of the bonds, so a formally empty shell has one too.", "Energies are from the Fermi level, and states are counted down to −12 eV, or −17 for La 5d, Ga 4s, Ga 4p and B 2p. A shell may have gaps between its marks, so its centre is a mean and needn't be a level. Weight in a distant band can pull a mark far out, and the centre too.", "Densities of states are of both spins, and are converged to about 5%, except beside narrow peaks and in dips. Those at the Fermi level are averaged over about 0.1 eV, so beside a steep edge they take in its tail.", "The rest of the states lies in shells that aren't named, such as most elements' outer s, or in no orbital, as between the atoms. Most metals' empty p shells aren't projected on, so their neighbours' counts and shares take in part of that weight.", "The d shell of La is wide enough to take in part of the neighbours' states, so its weight in the filled states and at the Fermi level can be too high.", "The f shell of La is empty in the free atom, so its count is mixed in from other states, and its weight in the filled states and at the Fermi level depends much on the projection."], "values": {"filled_shells": {"La 5d": {"electrons_per_atom": 1.9, "centre_eV": -2.41, "lower_mark_eV": -5.7, "upper_mark_eV": -0.8}, "La 4f": {"electrons_per_atom": 0.2, "centre_eV": -1.49, "lower_mark_eV": -3.3, "upper_mark_eV": -0.4}, "Rh 4d": {"electrons_per_atom": 8.3, "centre_eV": -2.52, "lower_mark_eV": -5.1, "upper_mark_eV": -0.9}, "Ga 4s": {"electrons_per_atom": 1.2, "centre_eV": -6.76, "lower_mark_eV": -7.8, "upper_mark_eV": -3.1}, "Ga 4p": {"electrons_per_atom": 2.1, "centre_eV": -2.75, "lower_mark_eV": -6.4, "upper_mark_eV": -0.8}, "B 2p": {"electrons_per_atom": 2.2, "centre_eV": -4.56, "lower_mark_eV": -6.0, "upper_mark_eV": -1.9}}, "states_at_the_fermi_level_per_eV_per_atom": 0.16, "mean_states_per_eV_per_atom_in_ranges_from_the_fermi_level": {"−1.5 to 0 eV": 0.86, "−0.3 to 0 eV": 0.22, "0 to 0.3 eV": 0.33, "0 to 1.5 eV": 0.39}, "shares_at_the_fermi_level_percent": {"Rh 4d": 49, "Ga 4p": 15, "B 2p": 12, "La 5d": 12, "La 4f": 2, "Ga 4s": 1, "the rest": 8}, "states_at_the_fermi_level_per_eV_per_atom_of_its_element": {"La 5d": 0.11, "La 4f": 0.024, "Rh 4d": 0.16, "Ga 4s": 0.014, "Ga 4p": 0.15, "B 2p": 0.12}}, "structure": {"cell": {"a": 5.788, "b": 12.218, "c": 5.79}, "sites": [["La", "4c", 0, 0.2486, 0.25], ["Rh", "4c", 0, 0.6865, 0.25], ["Rh", "8e", 0.2548, 0, 0], ["Ga", "4c", 0, 0.8842, 0.25], ["B", "4c", 0, 0.5169, 0.25]], "relaxed_in": "r²SCAN", "starting_structure": "a calculated one from the Alexandria database"}, "ground_state": {"method": "r²SCAN", "program": "our DFT code", "energy_above_hull_meV_per_atom": 72, "magnetic_order": "none"}, "notes_on_the_results": {"notes": ["Within 1.5 eV of the Fermi level the density of states, per eV and atom and averaged over about 0.1 eV, is highest (1.47) at −1.05 eV. Within 1.5 eV of the Fermi level it is lowest (0.13) at −0.05 eV."]}, "run_times": {"this_property": ["Our DFT code, r²SCAN single point with density of states (12 atoms, 294 k-points, 2,028-point k-mesh for the density of states): 35 s on 16 vCPUs (AMD EPYC)."]}}